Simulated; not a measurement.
{"formula": "Ga2TeS2", "space_group": "Cc", "property": "Bader charges", "method": {"name": "r²SCAN+rVV10, with Bader's analysis of the density", "program": "our DFT code", "known_error": "In our tests on over 100 crystals, our DFT code's and VASP's mean charges of an element differed by 0.01 e in the median, and by about 0.3 e at most, in perchlorates, where our DFT code's match a calculation with all the electrons."}, "notes": ["Sites are numbered by element in the order of the structure's list, and are given only where an element's atoms differ by 0.05 e or more.", "A Bader charge is not an oxidation state: in a salt it's usually smaller, and in an alloy it also counts how the atoms share the space.", "Our own script averages the atoms' charges, and gives any maximum of the density on a bond between two like atoms of a non-metal or metalloid to those atoms.", "The values leave out spin–orbit coupling.", "The remaining notes are on the crystal's structure and ground state.", "The gap in r²SCAN+rVV10 is typically 20 to 30% too narrow, by our tests."], "caution": "The crystal's structure or ground state is in some doubt; see the notes after the results.", "values": {"mean_charges_e": {"Ga": 1.1, "Te": -0.42, "S": -0.88}, "charges_of_unlike_sites_e": {"Ga1": 1.17, "Ga2": 1.02}, "mean_basin_volumes_Å3": {"Ga": 14.4, "Te": 37.8, "S": 30.1}}, "structure": {"cell": {"a": 11.48, "b": 6.941, "c": 7.448, "beta": 121.27}, "sites": [["Ga", "4a", 0, 0.0511, 0], ["Ga", "4a", 0.1688, 0.3859, 0.5122], ["Te", "4a", 0.0128, 0.4145, 0.1061], ["S", "4a", 0.2002, 0.095, 0.6541], ["S", "4a", 0.3659, 0.4336, 0.1321]], "relaxed_in": "r²SCAN+rVV10", "starting_structure": "a calculated one from the Open Quantum Materials Database"}, "ground_state": {"method": "r²SCAN+rVV10", "program": "our DFT code", "energy_above_hull_meV_per_atom": 53, "magnetic_order": "none"}, "notes_on_the_results": {"notes": ["The remaining notes are on the crystal's structure and ground state.", "The crystal lies 53 meV per atom above another structure of this formula, one from the Materials Project in space group I4_1md."]}, "run_times": {"this_property": ["Our DFT code, r²SCAN+rVV10 single point with Bader charges (10 atoms, 144 k-points): 46 s on 4 vCPUs (AMD EPYC)."]}}